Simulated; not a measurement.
{"material": "HfAu", "space_group": "P4/nmm (129)", "method": "Plane-wave PAW DFT in our DFT code, on a perfect, fully ordered crystal, which may really be disordered, or stable only at another pressure or temperature. The main method, r²SCAN, relaxed it at 0 K within its space group, and searched its primitive cell for a lower electronic or magnetic state. Its Fermi surface is in r²SCAN, PBEsol, LAK (the meta-GGA of Lebeda, Aschebrock and Kümmel), HSE06 and r²SCAN with spin–orbit coupling, all from that structure and any moments, with no further search. Spin–orbit coupling is left out unless it's named. The interpolated bands were cut into sheets at a row of energies, for a thermal mean at 295 K, and Chambers's formula was summed over the electrons' semiclassical orbits on them, without magnetic breakdown. Except in any section on phonons, the scattering isn't calculated. Every state is assumed to have either the same mean free path λ or the same relaxation time, whose size then cancels from the weak-field Hall coefficient.", "definitions": "The Hall tensor R is that of E = (R B) × J, and is negative for electrons. Its mean is a third of its trace. The Hall density is 1/|eR|, from that mean, and counts the carriers only for a single round pocket. ρλ is the resistivity times an equal path, and its mean is that of the mean conductivity. The Hall mobility is the size of the mean R over the mean resistivity, so in an anisotropic metal it mixes directions. It's left out where the anisotropy is extreme, or puts it above the mobility for every choice of axes. The ballistic conductance is per area of the named plane. x lies along a, y in the plane of a and b, and z at right angles to both.", "tests": "Our tests, as shares of a Hall tensor's largest component (or of 0.5e-10 m³/C, if that is more), for assumed scattering: in the main method, finer meshes and sheets moved about 4,000 metals' tensors at 0 K by a median 0.3%, about one in 100 by over 10%, and the worst by 56%. Our own sum over the triangles stands in for the orbits where the usual sheets failed, where ρλ differs over tenfold between directions, or where the tensors at 0 and 295 K lie very far apart. In PBEsol, VASP with BoltzTraP2 repeated 131 cells of up to 8 atoms within a median 2.5% for equal paths and 5% for equal times, though a tenth were over about 20% off, and the worst 73%. The finer settings moved the mean transverse magnetoresistance at 100 T nm by a median 0.3% of itself and up to 20%, where it's over 0.001%. HSE06's k-mesh is twice as coarse as the others', and neither it nor the phonons' meshes were tested.", "lab_check": "Our Hall coefficients missed their lab check, which was fixed beforehand for equal paths. In 15 nonmagnetic compounds at room temperature, two of them silicides and none an aluminide, the main method's differed from the measured ones by a median 59%, with one sign wrong, and 5 of 14 elements' signs were wrong too. For equal times the compounds' differed by 57%, with no sign wrong. With the phonons' own scattering they differed by 39%, with no sign wrong, in the 14 that gave a value. Most of the measurements are of films or were read off figures, and three doubtful ones were left out. Other studies of three of our worst misses, which we looked for only afterwards, differ from those used by up to tenfold and lie nearer to ours, so these figures may overstate our errors up to twofold.", "series": ["The Au–Hf system: Hall coefficients", "Crystals in P4/nmm with 2 Hf and 2 X in the primitive cell: Hall coefficients"], "doubts": ["Some of these results are doubtful; see the notes after them."], "with_the_phonons'_scattering": {"method": "The linearised Boltzmann equation was solved at 295 K, at each functional's own 0 K lattice and without spin–orbit coupling, with harmonic phonons and their couplings from density-functional perturbation theory. It leaves out thermal expansion, anharmonicity, defects and all other scattering. The mean free path is ρλ over the resistivity, averaged over three axes.", "by_method": {"r²SCAN": {"Hall_coefficient_1e-10_m3_C": {"field along a": 0.078, "field along c": 1.54, "mean": 0.564}, "resistivity_uohm_cm": {"along a": 13.2, "along c": 25.7, "mean": 15.8}, "mean_free_path_nm": 9.22, "Hall_mobility_cm2_V_s": 3.6, "cell_lengths_A": [3.491, 3.491, 6.33]}, "PBEsol": {"Hall_coefficient_1e-10_m3_C": {"field along a": 0.214, "field along c": 0.963, "mean": 0.464}, "resistivity_uohm_cm": {"along a": 13.1, "along c": 22.1, "mean": 15.2}, "mean_free_path_nm": 9.03, "Hall_mobility_cm2_V_s": 3.1, "cell_lengths_A": [3.465, 3.465, 6.278]}, "RPBE": {"Hall_coefficient_1e-10_m3_C": {"field along a": -0.057, "field along c": 1.51, "mean": 0.467}, "resistivity_uohm_cm": {"along a": 14.6, "along c": 26.4, "mean": 17.2}, "mean_free_path_nm": 8.73, "Hall_mobility_cm2_V_s": 2.7, "cell_lengths_A": [3.538, 3.538, 6.432]}}, "the_resistivity's_lab_check": "This method missed its lab check. At room temperature the main method differed from the measured phonon-limited resistivities of 10 compounds by a factor of 1.6 on average (7 too low). Studies of one compound can differ by 70%. It differed from 16 less certain values, most of which include defects' resistance, by a factor of 1.9 on average (15 too low)."}, "Hall_coefficient_at_295_K_for_assumed_scattering_1e-10_m3_C": {"r²SCAN": {"equal_mean_free_paths": {"field along a": 0.496, "field along c": 0.972, "mean": 0.655}, "equal_relaxation_times": {"field along a": -0.874, "field along c": 1.86, "mean": 0.039}}, "PBEsol": {"equal_mean_free_paths": {"field along a": 1.17, "field along c": 0.627, "mean": 0.987}, "equal_relaxation_times": {"field along a": -1.03, "field along c": 1.57, "mean": -0.16}}, "LAK": {"equal_mean_free_paths": {"field along a": 1.09, "field along c": 1.52, "mean": 1.23}, "equal_relaxation_times": {"field along a": -0.387, "field along c": 2.15, "mean": 0.458}}, "HSE06": {"equal_mean_free_paths": {"field along a": 0.913, "field along c": 1.31, "mean": 1.05}, "equal_relaxation_times": {"field along a": -0.519, "field along c": 1.92, "mean": 0.293}}, "r²SCAN with spin–orbit coupling": {"equal_mean_free_paths": {"field along a": 0.945, "field along c": 1.22, "mean": 1.04}, "equal_relaxation_times": {"field along a": -0.495, "field along c": 2.01, "mean": 0.339}}}, "its_mean_for_equal_paths": {"sign": "All 5 methods with a value have it positive, though they share that assumption.", "range_across_methods_1e-10_m3_C": 0.575, "as_percent_of_their_mean_size": 58.0, "equal_times_give_the_opposite_sign_in": ["PBEsol"]}, "from_that_mean": {"r²SCAN": {"sign": "as of holes", "Hall_density_1e22_per_cm3": 9.53, "Hall_density_per_atom": 1.84, "Hall_mobility_for_each_nm_of_path_cm2_V_s": 0.447}, "LAK": {"sign": "as of holes", "Hall_density_1e22_per_cm3": 5.06, "Hall_density_per_atom": 0.976, "Hall_mobility_for_each_nm_of_path_cm2_V_s": 0.84}, "HSE06": {"sign": "as of holes", "Hall_density_1e22_per_cm3": 5.96, "Hall_density_per_atom": 1.15, "Hall_mobility_for_each_nm_of_path_cm2_V_s": 0.709}, "r²SCAN with spin–orbit coupling": {"sign": "as of holes", "Hall_density_1e22_per_cm3": 6.02, "Hall_density_per_atom": 1.16, "Hall_mobility_for_each_nm_of_path_cm2_V_s": 0.694}}, "by_band_in_r²SCAN_for_equal_paths": {"about": "The bands near the Fermi level, upwards in energy, but for those with next to no part. Two that a screw axis sticks together on a face of the zone count as one.", "bands": [{"percent_of_the_conductivity": 100.0, "part_of_the_mean_Hall_coefficient_1e-10_m3_C": 0.655}]}, "magnetoresistance": {"about": "The rise of the resistivity in a field, in % and to no finer than 0.001, for equal paths. It depends only on the field times the path. A mean is over fields and currents along x, y and z. These values have no lab check.", "transverse_mean": {"r²SCAN": {"100 T nm": 0.44, "1000 T nm": 17.0}, "PBEsol": {"100 T nm": 0.6, "1000 T nm": 20.0}, "LAK": {"100 T nm": 0.38, "1000 T nm": 15.0}, "HSE06": {"100 T nm": 0.4, "1000 T nm": 16.0}, "r²SCAN with spin–orbit coupling": {"100 T nm": 0.64, "1000 T nm": 23.0}}, "longitudinal_mean": {"r²SCAN": {"100 T nm": 0.26, "1000 T nm": 7.2}, "PBEsol": {"100 T nm": 0.37, "1000 T nm": 9.9}, "LAK": {"100 T nm": 0.22, "1000 T nm": 5.4}, "HSE06": {"100 T nm": 0.23, "1000 T nm": 5.8}, "r²SCAN with spin–orbit coupling": {"100 T nm": 0.2, "1000 T nm": 5.6}}, "in_r²SCAN_at_100_T_nm": {"field along x": {"current along x": 0.16, "current along y": 0.15, "current along z": 0.79}, "field along y": {"current along x": 0.15, "current along y": 0.16, "current along z": 0.79}, "field along z": {"current along x": 0.38, "current along y": 0.38, "current along z": 0.45}}}, "Fermi_surface": {"r²SCAN": {"rho_lambda_1e-16_ohm_m2": {"along a": 12.4, "along c": 23.0, "mean": 14.7}, "mean_speed_1e5_m_s": 6.03, "ballistic_conductance_1e15_S_m2": {"(001)": 0.365, "(100)": 0.573, "(110)": 0.545, "(101)": 0.545, "(111)": 0.525}}, "PBEsol": {"rho_lambda_1e-16_ohm_m2": {"along a": 12.3, "along c": 20.5, "mean": 14.2}, "mean_speed_1e5_m_s": 5.61, "ballistic_conductance_1e15_S_m2": {"(001)": 0.396, "(100)": 0.584, "(110)": 0.558, "(101)": 0.559, "(111)": 0.542}}, "LAK": {"rho_lambda_1e-16_ohm_m2": {"along a": 12.3, "along c": 23.7, "mean": 14.7}, "mean_speed_1e5_m_s": 6.27, "ballistic_conductance_1e15_S_m2": {"(001)": 0.363, "(100)": 0.578, "(110)": 0.546, "(101)": 0.547, "(111)": 0.524}}, "HSE06": {"rho_lambda_1e-16_ohm_m2": {"along a": 12.1, "along c": 26.0, "mean": 14.8}, "mean_speed_1e5_m_s": 6.89, "ballistic_conductance_1e15_S_m2": {"(001)": 0.344, "(100)": 0.581, "(110)": 0.55, "(101)": 0.547, "(111)": 0.525}}, "r²SCAN with spin–orbit coupling": {"rho_lambda_1e-16_ohm_m2": {"along a": 12.4, "along c": 25.1, "mean": 14.9}, "mean_speed_1e5_m_s": 5.79, "ballistic_conductance_1e15_S_m2": {"(001)": 0.345, "(100)": 0.568, "(110)": 0.546, "(101)": 0.536, "(111)": 0.522}}}, "at_0_K": {"Hall_coefficient_1e-10_m3_C": {"r²SCAN": {"equal_mean_free_paths": {"field along a": 0.443, "field along c": 0.963, "mean": 0.616}, "equal_relaxation_times": {"field along a": -0.879, "field along c": 1.88, "mean": 0.039}}}, "largest_change_of_a_component_with_finer_meshes_and_sheets_in_r²SCAN": {"equal_mean_free_paths": {"1e-10_m3_C": 0.002, "percent_of_the_largest_component": 0.2}, "equal_relaxation_times": {"1e-10_m3_C": 0.001, "percent_of_the_largest_component": 0.1}}}, "copper_calculated_likewise": {"Hall_coefficient_at_295_K_1e-10_m3_C": {"with_the_phonons'_scattering": {"r²SCAN": -0.399, "PBEsol": -0.389, "RPBE": -0.477}, "equal_mean_free_paths": {"r²SCAN": -0.357, "PBEsol": -0.358, "LAK": -0.35, "HSE06": -0.375}, "equal_relaxation_times": {"r²SCAN": -0.452, "PBEsol": -0.453, "LAK": -0.444, "HSE06": -0.472}}, "transverse_magnetoresistance_at_100_T_nm_percent": {"r²SCAN": 0.027, "PBEsol": 0.027, "LAK": 0.027, "HSE06": 0.028}}, "structure_in_r²SCAN": {"conventional_cell": {"lengths_A": [3.4906, 3.4906, 6.3297], "angles_deg": [90.0, 90.0, 90.0]}, "primitive_vectors_A": [[3.4906, 0.0, 0.0], [0.0, 3.4906, 0.0], [0.0, 0.0, 6.3297]], "fractional_sites": [["Hf", 0.5, 0.0, 0.1486], ["Hf", 0.0, 0.5, 0.8514], ["Au", 0.5, 0.0, 0.6278], ["Au", 0.0, 0.5, 0.3722]]}, "notes_on_the_results": {"doubts": ["In HSE06 the program warned of a possible lower state, with a gap or unpaired spins, though true metals can get that warning too. None was searched for.", "For a field along at least one axis, the Hall coefficient's sign depends on the scattering."]}, "run_times": ["r²SCAN relaxation of the crystal, with a search for lower electronic states, in our DFT code (4 atoms): 47 s on 32 vCPUs (AMD EPYC).", "r²SCAN Fermi sheets at 295 K, with their orbits in a magnetic field, in our DFT code (4 atoms): 69 s on 16 vCPUs (Intel Xeon).", "r²SCAN Fermi sheets at 0 K, with their orbits in a magnetic field, in our DFT code, 2 runs (4 atoms): 23 to 43 s each on 16 vCPUs (AMD EPYC, Intel Xeon).", "PBEsol Fermi sheets at 295 K, with their orbits in a magnetic field, in our DFT code (4 atoms): 51 s on 16 vCPUs (AMD EPYC).", "LAK Fermi sheets at 295 K, with their orbits in a magnetic field, in our DFT code (4 atoms): 91 s on 16 vCPUs (Intel Xeon).", "HSE06 Fermi sheets at 295 K, with their orbits in a magnetic field, in our DFT code (4 atoms): 54 s on 16 vCPUs (AMD EPYC).", "r²SCAN with spin–orbit coupling Fermi sheets at 295 K, with their orbits in a magnetic field, in our DFT code (4 atoms): 60 s on 16 vCPUs (Intel Xeon).", "r²SCAN phonons and their Hall coefficient, in our DFT code (4 atoms): 1,179 s on 32 vCPUs (AMD EPYC 9755).", "PBEsol relaxation of the crystal, with a search for lower electronic states, in our DFT code (4 atoms): 41 s on 32 vCPUs (AMD EPYC 9755).", "PBEsol phonons and their Hall coefficient, in our DFT code (4 atoms): 821 s on 32 vCPUs (AMD EPYC 9755).", "RPBE relaxation of the crystal, with a search for lower electronic states, in our DFT code (4 atoms): 45 s on 32 vCPUs (AMD EPYC 9755).", "RPBE phonons and their Hall coefficient, in our DFT code (4 atoms): 959 s on 32 vCPUs (AMD EPYC)."]}